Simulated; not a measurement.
{"material": "amorphous Si₆₀C₄₀ at 2.417 g/cm³", "family": "covalent amorphous films", "design": {"base": "Si", "second": "C", "second_percent": 40, "third": null, "third_percent": 0, "fourth": null, "fourth_percent": 0, "packing": 96}, "nominal_atomic_percent": {"C": 40.0, "Si": 60.0}, "method": "One cell of this glass, which learned potentials quenched from the melt and DFT then relaxed. One cell's values scatter about the glass's. Springs hindered gas molecules from forming while it was hot, and where there is Si they also hinder any O from bonding to C or H. The density is an input. So fast a quench leaves far more dangling bonds than a real film has, and the composition may really crystallise or unmix. VASP then calculated the cells in r²SCAN+rVV10 at one k-point, without spin. A cell counts as relaxed if no force is over 0.15 eV/Å. A learned potential proposes how the ions follow a strain or a field, and directions in which it slides are pinned. That can leave one cell's modulus a fifth too high. The moduli are Voigt's averages, an upper bound. Neighbours are counted within 0.4 Å of the sum of their covalent radii but not across four-membered rings, and their means are over the atoms other than hydrogen. The mean bond length averages each kind of bond's median, and leaves out bonds to hydrogen. The formation energy is from the elements' crystals and molecules, whose runs had their own cutoff and k-meshes, with no correction. The electrons' responses are plain r²SCAN's. The spectrum is of independent electrons on a finer mesh, with the empty bands raised by HSE06's shift. The index is at 633 nm, from ε∞ in a finite field, with that spectrum's dispersion. A defect's absorption can pull a cell's index below √ε∞.", "check_against_measurements": {"summary": "Against measurements on deposited films, at their measured densities, this method's mean error, and its root-mean-square error in a change, were: Young's modulus 15% high and 31% (9 cases, and 4 with no value); index 31% high and 76% (10 cases, and 7 with no value); dielectric constant κ 4% low and 23% (13 cases, and 1 with no value). Over amorphous materials of all sorts, they were 1% high and 2% for 50 bond lengths, and 1% high and 13% for 53 coordination numbers. The index did no better than predicting no change. No formation energy or thermal conductivity was compared.", "properties": {"Young's modulus": {"bar": "missed, with an error in a change of 31%, against a bar of 22% and 143% for predicting no change", "least_change_taken_as_resolved": "37%"}, "dielectric constant κ": {"bar": "missed, with an error in a change of 23%, against a bar of 15% and 40% for predicting no change", "least_change_taken_as_resolved": "27%"}, "mean bond length": {"bar": "missed, with an error in a change of 2.7% among films, against a bar of 2% and 22% for predicting no change", "least_change_taken_as_resolved": "4%"}, "mean coordination number": {"bar": "missed, with an error in a change of 13% (15% among films), against a bar of 10% and 69% for predicting no change", "least_change_taken_as_resolved": "17%"}}, "failed": {"refractive index": "an error in a change of 76%, against a bar of 3.5% and 18% for predicting no change"}}, "atoms_in_the_cell": {"C": 40, "Si": 60}, "density_g_per_cm3": 2.417, "youngs_modulus_gpa": 172.28, "mean_coordination": 3.78, "mean_bond_length_angstrom": 2.003, "formation_energy_ev_per_atom": 0.288, "pressure_gpa": -7.345, "bulk_modulus_gpa": 85.585, "shear_modulus_gpa": 73.972, "failures": [], "structure_from_the_learned_potential": {"cubic_cell_side_angstrom": 11.416, "positions_angstrom": {"C": [[9.373, 1.323, 2.173], [8.173, 9.717, 8.09], [4.762, 10.626, 0.696], [6.921, 7.603, 10.013], [4.35, 2.234, 4.799], [1.737, 10.924, 10.74], [11.225, 10.847, 4.14], [5.501, 0.322, 6.943], [8.39, 10.839, 5.614], [10.514, 2.934, 8.16], [2.525, 0.063, 2.288], [1.376, 1.996, 9.224], [5.174, 9.745, 9.123], [4.676, 1.357, 9.818], [10.145, 0.213, 9.841], [8.229, 4.424, 6.834], [0.352, 4.456, 10.532], [9.822, 2.072, 5.311], [9.016, 6.002, 0.388], [2.795, 2.724, 0.442], [2.632, 11.091, 8.159], [7.394, 11.362, 10.954], [1.391, 2.153, 3.614], [5.352, 3.732, 7.866], [5.387, 10.689, 4.031], [9.794, 6.074, 8.96], [2.692, 11.281, 5.301], [1.452, 2.509, 6.277], [10.662, 4.366, 2.013], [7.771, 1.546, 8.167], [0.106, 8.928, 8.718], [0.328, 1.749, 0.642], [0.364, 7.224, 0.006], [9.085, 3.041, 10.954], [11.206, 10.239, 1.186], [8.501, 7.296, 5.94], [11.302, 0.032, 7.032], [7.038, 1.72, 4.023], [9.324, 8.738, 10.68], [8.145, 10.456, 2.605]], "Si": [[7.759, 0.486, 1.389], [1.695, 0.481, 6.743], [4.495, 0.015, 2.309], [10.101, 10.975, 2.567], [1.246, 2.852, 10.895], [0.115, 2.832, 4.906], [2.95, 9.403, 5.642], [9.086, 7.262, 1.932], [10.937, 5.526, 0.475], [5.8, 3.876, 1.074], [11.11, 4.901, 3.768], [7.376, 8.836, 1.938], [4.336, 2.889, 10.927], [1.879, 1.822, 1.749], [1.794, 10.247, 1.087], [8.077, 4.348, 0.563], [10.567, 8.569, 0.647], [11.128, 1.185, 8.591], [2.641, 2.508, 4.898], [6.051, 1.834, 2.334], [9.772, 9.828, 9.287], [10.171, 0.248, 5.523], [8.507, 1.206, 9.968], [10.165, 4.079, 9.616], [1.816, 9.738, 9.272], [5.251, 6.629, 10.258], [0.521, 8.979, 4.741], [6.421, 4.62, 6.602], [6.65, 8.663, 8.505], [4.289, 10.453, 7.652], [5.939, 2.964, 4.864], [8.84, 4.438, 2.915], [8.777, 2.266, 3.74], [4.985, 8.834, 4.507], [8.936, 9.149, 6.432], [5.247, 7.846, 2.374], [7.451, 11.33, 7.215], [1.55, 0.218, 3.861], [4.578, 5.998, 1.086], [4.544, 0.459, 5.268], [9.008, 2.795, 7.082], [2.741, 0.796, 9.638], [6.507, 7.277, 6.28], [1.917, 7.415, 1.135], [9.352, 6.488, 4.192], [7.595, 9.302, 11.117], [8.945, 5.97, 7.268], [8.68, 6.995, 10.262], [5.5, 11.209, 10.546], [4.019, 8.989, 0.72], [10.244, 2.612, 1.137], [3.909, 8.52, 9.838], [5.71, 1.906, 8.191], [1.006, 3.291, 7.899], [1.599, 5.228, 9.175], [11.249, 9.51, 6.955], [0.107, 7.109, 9.392], [4.428, 4.562, 9.217], [7.242, 11.182, 4.12], [0.003, 0.125, 11.244]]}}, "structure_relaxed_by_dft": {"cubic_cell_side_angstrom": 11.416, "positions_angstrom": {"C": [[9.374, 1.329, 2.186], [8.148, 9.728, 8.125], [4.765, 10.661, 0.694], [6.917, 7.609, 10.028], [4.344, 2.218, 4.795], [1.742, 10.94, 10.731], [11.22, 10.837, 4.158], [5.494, 0.304, 6.954], [8.371, 10.831, 5.625], [10.508, 2.934, 8.175], [2.535, 0.041, 2.299], [1.362, 2.002, 9.237], [5.129, 9.736, 9.158], [4.672, 1.364, 9.791], [10.137, 0.212, 9.858], [8.227, 4.426, 6.848], [0.337, 4.48, 10.545], [9.803, 2.061, 5.339], [9.029, 6.015, 0.399], [2.797, 2.748, 0.438], [2.608, 11.109, 8.159], [7.378, 11.362, 10.967], [1.391, 2.137, 3.611], [5.416, 3.719, 7.854], [5.378, 10.679, 4.032], [9.783, 6.068, 8.972], [2.679, 11.27, 5.316], [1.445, 2.491, 6.294], [10.648, 4.39, 2.044], [7.767, 1.541, 8.174], [0.088, 8.92, 8.725], [0.335, 1.76, 0.647], [0.365, 7.25, 0.002], [9.079, 3.039, 10.964], [11.22, 10.258, 1.188], [8.513, 7.314, 5.935], [11.278, 0.035, 7.052], [7.039, 1.715, 4.037], [9.318, 8.742, 10.692], [8.143, 10.466, 2.616]], "Si": [[7.757, 0.503, 1.397], [1.663, 0.479, 6.75], [4.491, 0.01, 2.341], [10.113, 10.972, 2.581], [1.239, 2.875, 10.9], [0.112, 2.78, 4.93], [2.958, 9.374, 5.666], [9.11, 7.297, 1.94], [10.939, 5.542, 0.486], [5.815, 3.813, 1.059], [11.019, 4.814, 3.823], [7.386, 8.836, 1.948], [4.347, 2.891, 10.901], [1.887, 1.816, 1.741], [1.793, 10.264, 1.071], [8.099, 4.359, 0.575], [10.577, 8.599, 0.648], [11.116, 1.186, 8.608], [2.634, 2.439, 4.92], [6.042, 1.82, 2.343], [9.761, 9.831, 9.297], [10.153, 0.24, 5.542], [8.502, 1.21, 9.977], [10.157, 4.071, 9.632], [1.758, 9.782, 9.251], [5.261, 6.613, 10.204], [0.529, 8.946, 4.767], [6.42, 4.64, 6.56], [6.626, 8.667, 8.518], [4.254, 10.426, 7.651], [5.918, 2.971, 4.832], [8.796, 4.465, 2.952], [8.781, 2.271, 3.763], [4.953, 8.821, 4.516], [8.915, 9.167, 6.464], [5.277, 7.809, 2.404], [7.434, 11.324, 7.227], [1.548, 0.206, 3.863], [4.698, 5.968, 1.053], [4.544, 0.446, 5.287], [8.999, 2.779, 7.097], [2.745, 0.815, 9.632], [6.496, 7.311, 6.25], [2.174, 7.533, 0.52], [9.358, 6.54, 4.208], [7.588, 9.303, 11.123], [8.962, 5.962, 7.275], [8.683, 7.006, 10.265], [5.483, 11.238, 10.542], [4.162, 9.014, 0.734], [10.248, 2.61, 1.148], [3.832, 8.446, 9.826], [5.721, 1.881, 8.177], [1.005, 3.298, 7.911], [1.623, 5.25, 9.179], [11.217, 9.502, 6.944], [0.093, 7.082, 9.351], [4.496, 4.541, 9.201], [7.238, 11.18, 4.137], [11.416, 0.14, 11.245]]}}, "run_times": ["melt and quenches on learned NEPs in LAMMPS, and an anneal on PET-MAD-S 1.6, 6 runs (100 atoms): 2,668 to 4,917 s each on 4 vCPUs (AMD EPYC, Intel Xeon).", "r²SCAN+rVV10 relaxation in VASP, 6 runs (100 atoms): 297 to 563 s each on 16 vCPUs (AMD EPYC, Intel Xeon).", "r²SCAN response to a field in VASP, with no result, 2 runs: 41 to 59 s each on 16 vCPUs (AMD EPYC, Intel Xeon).", "r²SCAN+rVV10 elastic constants in VASP, 6 runs (100 atoms): 615 to 1,050 s each on 16 vCPUs (AMD EPYC, Intel Xeon).", "HSE06 levels in VASP, 4 runs (100 atoms): 82 to 108 s each on 16 vCPUs (AMD EPYC, Intel Xeon).", "r²SCAN optical spectrum in VASP, 4 runs (100 atoms): 332 to 511 s each on 16 vCPUs (AMD EPYC, Intel Xeon).", "r²SCAN response to a field in VASP, 2 runs (100 atoms): 1,082 to 4,761 s each on 16 vCPUs (AMD EPYC).", "r²SCAN+rVV10 force constants in VASP, with no result: 464 s on 16 vCPUs (AMD EPYC).", "r²SCAN+rVV10 force constants in VASP (100 atoms): 578 s on 16 vCPUs (AMD EPYC)."]}